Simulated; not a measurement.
{"formula": "VPdPt2", "space_group": "I4/mmm", "property": "electric field gradients and quadrupole couplings", "method": {"name": "r²SCAN", "program": "our DFT code", "known_error": "These runs use our DFT code's usual PAW data, as the ground state did."}, "notes": ["The gradients are for atoms at rest. Vzz is the tensor's principal value of largest size. A coupling is the size of eQVzz/h, for the isotope's tabulated quadrupole moment Q (Stone, IAEA, INDC(NDS)-0833, 2021).", "Spin–orbit coupling is left out, which can move the gradients at and beside Pt. In our tests it moved some heavy elements' by next to nothing, and Bi's in Bi₂Se₃ by over half.", "We haven't compared a gradient at Pt with measurement, so the known error doesn't cover it.", "The gradients are those of the magnetic state, whose order, uneven filling of the orbitals or slight distortion can give a site a gradient or an asymmetry that the structure's symmetry forbids. Where it makes a site's atoms differ, the largest is given. An NQR line leaves out the hyperfine field of that order, which would split it.", "The remaining notes are on the crystal's structure and ground state.", "r²SCAN can give a metal moments that are too large, or that the real one lacks, and can choose the wrong order."], "caution": "Some of these results are doubtful; see the notes after them.", "structure": {"cell": {"a": 3.865, "c": 7.817}, "sites": [["V", "2a", 0, 0, 0], ["Pd", "2b", 0, 0, 0.5], ["Pt", "4d", 0, 0.5, 0.25]], "relaxed_in": "r²SCAN", "starting_structure": "a calculated one from the Open Quantum Materials Database"}, "values": {"sites": {"V": {"Vzz_1e21_V_per_m2": -0.52, "asymmetry": 0.72, "isotope": "51V", "quadrupole_coupling_size_MHz": 0.648, "highest_NQR_line_MHz": 0.131}, "Pd": {"Vzz_1e21_V_per_m2": -7.71, "asymmetry": 0.02, "isotope": "105Pd", "quadrupole_coupling_size_MHz": 123, "highest_NQR_line_MHz": 36.9}, "Pt": {"Vzz_1e21_V_per_m2": 4.53, "asymmetry": 0.07, "Vzz_axis": "along c"}}}, "ground_state": {"method": "r²SCAN", "program": "our DFT code", "energy_above_hull_meV_per_atom": 0, "magnetic_order": "antiferromagnetic"}, "notes_on_the_results": {"notes": ["By Löwdin's projections in our DFT code, Pt's d orbitals hold 8.95 electrons, and dxy + dx²−y² − (dxz + dyz)/2 − dz² is −0.06, with z along the axis of Vzz. These counts move charge from anions to cations, so they compare only between sites with like neighbours, and to about 0.03 electron. A positive imbalance makes Vzz more positive, but uneven p orbitals, which aren't counted, often outweigh it.", "The gradient at Pd and Pt is what is left of large parts that cancel. In our repeats of gradients over 0.3 × 10²¹ V/m² that passed our other checks, our DFT code's and VASP's sizes differed by over a quarter at 3 of 36 sites of Pd.", "At V and Pd, a coarser mesh of k-points may change the gradient by up to a quarter, or by 0.04 × 10²¹ V/m² where it is small."]}, "run_times": {"this_property": ["Our DFT code, r²SCAN single point with electric field gradients (8 atoms, 3,456 k-points, spin-polarised): 92 s on 16 vCPUs (Intel Xeon).", "Our DFT code, r²SCAN single point with electric field gradients on a coarser k-mesh as a check (8 atoms, 1,536 k-points, spin-polarised): 79 s on 16 vCPUs (Intel Xeon).", "Our DFT code, r²SCAN single point (8 atoms, 810 k-points, spin-polarised): 34 s on 16 vCPUs (AMD EPYC).", "Together these used 55 vCPU-minutes."]}}